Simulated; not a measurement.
{"formula": "KSrPO4", "space_group": "Pnma", "property": "lattice thermal conductivity", "of": {"temperature_K": 300}, "method": {"name": "harmonic phonons by finite displacements in r²SCAN", "program": "Our DFT code for the forces and phonopy 4.13 for the interpolation, with our own scripts for the force constants and sums", "known_error": "In our tests of r²SCAN, 11 of 136 crystals with a measured structure had an imaginary mode, and in 7 crystals whose lowest mode was at 20i to 73i cm⁻¹, VASP's lay within 9 cm⁻¹ of it."}, "notes": ["The remaining notes are on the crystal's structure and ground state.", "The gap in r²SCAN is typically 20 to 30% too narrow, by our tests."], "caution": "Some of these results are doubtful; see the notes after them.", "structure": {"cell": {"a": 7.347, "b": 5.549, "c": 9.631}, "sites": [["K", "4c", 0.1571, 0.25, 0.085], ["Sr", "4c", 0.4964, 0.25, 0.8035], ["P", "4c", 0.2279, 0.25, 0.4173], ["O", "4c", 0.0184, 0.25, 0.4237], ["O", "4c", 0.3059, 0.25, 0.5671], ["O", "8d", 0.207, 0.5215, 0.8402]], "relaxed_in": "r²SCAN", "starting_structure": "a measured one from the Crystallography Open Database"}, "values": {"conductivity_W_per_m_K": null}, "ground_state": {"method": "r²SCAN", "program": "our DFT code", "energy_above_hull_meV_per_atom": 0, "magnetic_order": "none"}, "notes_on_the_results": {"notes": ["No conductivity was calculated, since the Boltzmann equation needs every phonon to be real.", "There are imaginary modes at 2 of the 8 wavevectors that were calculated. The lowest calculated mode is 45i cm⁻¹ at Γ. It has 63% of its kinetic energy on O and 26% on Sr, and moves the atoms mostly along b. O moves furthest. So the crystal would distort at 0 K, unless zero-point motion prevents it. Heat can make such a structure stable, which harmonic phonons can't show."]}, "run_times": {"this_property": ["Our DFT code, r²SCAN single point (28 atoms, 32 k-points): 20 s on 4 vCPUs (AMD EPYC).", "Our DFT code, r²SCAN single point, 109 runs: from 7 s (28 atoms, 32 k-points) to 30 s (56 atoms, 16 k-points) on 16 vCPUs, summing to 31 min.", "Our DFT code, r²SCAN DFPT permittivity and Born charges with their ground state (28 atoms, 24 k-points, further k-points of its own for the field's response): 24 s on 16 vCPUs (AMD EPYC).", "phonopy, phonon spectrum and thermal properties from given force constants (28 atoms): 8 s on 4 vCPUs (AMD EPYC).", "phonopy, phonon density of states from given force constants (28 atoms): 4 s on 4 vCPUs (AMD EPYC).", "Together these used 8.5 vCPU-hours."]}}